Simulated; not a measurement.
{"formula": "K2CeCu2S4", "space_group": "C2/m", "property": "refractive index and optical absorption", "method": {"name": "r²SCAN by independent particles, moved to HSE06's gap, without excitons, local fields, phonons or spin–orbit coupling", "program": "dft", "known_error": "In our tests on 54 crystals with direct gaps over 1.2 eV, it missed the refractive index measured below the gap by 3% on average, while Abbe numbers were about a quarter too high, and absorption near the edge was often only half the measured."}, "notes": ["The onsets share the error of HSE06's gap. In our three tests on gaps that end in an empty f level, HSE06 without spin–orbit coupling lay 0 to 1.1 eV above the measured optical gap.", "The remaining notes are on the crystal's structure and ground state.", "r²SCAN leaves the 4f electron of trivalent Ce at the Fermi level, which can make an insulator a metal. A partly filled 4f shell has several states in r²SCAN, and a calculation can end in one that is up to 0.1 eV per atom above the lowest.", "r²SCAN puts Cu's and Ag's filled d levels too high, so such a compound's gap is typically 0.6 to 1.1 eV too narrow, and can close."], "caution": "Some of these results are doubtful; see the notes after them.", "values": {"refractive_index_at_long_wavelengths": 2.51, "electronic_permittivity": 6.29, "refractive_index_at_589_nm": 3.05, "refractive_index_at_589_nm_by_polarisation": {"perpendicular to the ab plane": 2.43, "along b": 2.79, "along a": 3.77}, "birefringence_at_long_wavelengths": 0.564, "birefringence_at_589_nm": 1.347, "abbe_number": null, "onset_of_direct_absorption_at_1_per_μm_eV": 1.5, "onset_above_band_gap_eV": 0.21, "onset_of_direct_absorption_at_10_per_μm_eV": 2.1, "direct_absorption_at_589_nm_per_μm": 10, "efficiency_of_an_ideal_solar_cell_0.5_μm_thick_by_direct_absorption_percent": 24.9}, "structure": {"cell": {"a": 14.415, "b": 3.968, "c": 7.553, "beta": 110.12}, "sites": [["K", "4i", 0.1363, 0, 0.563], ["Ce", "2a", 0, 0, 0], ["Cu", "4i", 0.3202, 0, 0.0141], ["S", "4i", 0.2014, 0, 0.1705], ["S", "4i", 0.4778, 0, 0.2353]], "relaxed_in": "r²SCAN", "starting_structure": "a calculated one from the Materials Project"}, "ground_state": {"method": "r²SCAN", "program": "dft", "energy_above_hull_meV_per_atom": 0, "magnetic_order": "none"}, "notes_on_the_results": {"notes": ["Every transition is moved up by 1.09 eV, which makes the least direct gap 1.50 eV, as in HSE06. The band gap in HSE06 is 1.30 eV, and without phonons nothing is absorbed between the two.", "The transition across r²SCAN's least direct gap, at Γ, is forbidden or nearly so: its Kane energy 2|p|²/m is under 0.01 eV. No transition at that point up to 3.0 eV higher has a mean Kane energy of 1 eV.", "Some polarisation reaches 1 per μm at 1.50 eV, and at 1.96 eV all of them do, a spread of 0.45 eV. The first polarisation lies along b and the last perpendicular to the ab plane, 90° apart. In between, the strongest absorption falls back to 1.5 per μm, at 1.72 eV.", "Up to 9 eV, the mean ε₂, smoothed by 0.1 eV, has peaks of 5.6 at 2.8 eV, 4.6 at 4.6 eV and 4.7 at 5.5 eV.", "Light of 589 nm lies above the direct gap, so the index there is the real part of a complex one, which we haven't tested and which can change fast with the wavelength. The mean index doesn't rise from 656 nm to 486, where it is 2.95 and 2.71, so it has no Abbe number.", "Sunlight (AM1.5G) offers 35.9 mA/cm² above the band gap of 1.30 eV, of which a film 500 nm thick on a mirror, with no reflection at its front, absorbs 27.2 by direct transitions. With only the radiative loss of a perfect absorber with that gap, a film's efficiency would be 24.9%. That is as uncertain as the absorption near the edge.", "The shift exceeds the gap that it corrects, so the strength of the absorption near the edge is uncertain. r²SCAN misplaces the f levels of Ce, so the transitions from or to them are unreliable.", "Spin–orbit coupling, which is left out, narrows the least direct gap by 0.09 eV, and may move the onsets by as much.", "The remaining notes are on the crystal's structure and ground state.", "Its Ce comes out tetravalent, with no moment, which is doubtful in a compound without N, O, F or Cl: in our tests Ce was trivalent in all 30 such compounds that had a gap and a measured structure, though most of their formulas ask for that. So the real crystal, if it exists, may have moments on Ce, and then a narrower gap or none, whatever the method's usual error."]}, "run_times": {"this_property": ["HSE06 single point with band energies (9 atoms, 80 k-points, bands at 5 k-points): 2.0 min on 16 vCPUs (AMD EPYC).", "r²SCAN single point with independent-particle optics (9 atoms, 200 k-points, 100-point k-mesh for the optics, 97 bands, k·p interpolation between the k-points): 52 s on 4 vCPUs (AMD EPYC).", "r²SCAN single point with independent-particle optics (9 atoms, 200 k-points, 1 k-point for the optics, 24 empty bands): 43 s on 4 vCPUs (AMD EPYC).", "Together these used 39 vCPU-minutes."]}}